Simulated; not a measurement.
{"material": "NiAl(110) on Pt₂Si(101) (ThH₂ structure)", "family": "metal films on ceramics with which they would react", "design": {"metal": "NiAl(110)", "substrate": "Pt2Si(101)"}, "interface": "NiAl(110) on Pt₂Si(101) (ThH₂ structure)", "metal_structure": "caesium chloride", "model": "A clean film on a clean face, at 0 K. It is strained to a common cell with at least six of its atoms to a layer, and never to a smaller one or a multiple of that, even where the two lattices match, so it usually meets the face at many different sites. The work of adhesion is the work to part them, or twice the metal's surface energy if that is less. The contact angle follows from it by the Young–Dupré equation.", "method": "r²SCAN+rVV10 with PAW at 450 eV, in the DFT code. The learned potential PET-MAD searched for the face's reconstruction and the film's placing, and DFT relaxed the lowest that it found, with the ceramic's lower half held and the film's outer layers rigid. There is no dipole correction. Each material's crystal and surface energy, and an insulator's band edges, were calculated once beforehand, and aren't among this design's timed runs.", "check_against_measurements": {"summary": "This method failed its check. On 45 pairs that would react, changes in the work of adhesion were 1.3 J/m² from those of liquid drops, mostly read at second hand, where 0.45 was allowed and predicting none gives 0.94. Under half of the large changes had the right sign. The drops' works were divided by 0.78, for temperature. A real drop lies on the products of its reaction, while this film lies on the unreacted crystal. The angle was not scored, and the height and any barrier are unchecked.", "properties": {}}, "known_limit": "The work to part is the strained film's, while the metal's surface energy is the unstrained one. The contact angle, the cap on the work of adhesion and any interface energy therefore mix the two, and may be biased where the strain changes the film's area by over 5%, as it does in this cell. The size of that bias wasn't calculated.", "warnings": ["The film is perfectly ordered, and none of its elements is let gather at a face. Its contact angle is only formal."], "work_of_adhesion_J_per_m2": 2.98, "work_to_part_J_per_m2": 2.98, "work_to_part_before_sides_relax_J_per_m2": 3.31, "work_to_part_by_PET_MAD_J_per_m2": 2.44, "given_back_as_sides_relax_J_per_m2": {"film": 0.22, "ceramic": 0.12}, "contact_angle_degrees": 61, "metal_surface_energy_J_per_m2": 2.0, "ceramic_surface_energy_mean_of_both_faces_J_per_m2": 1.71, "first_layer_above_highest_ceramic_atom_angstrom": 2.02, "first_layer_to_nearest_ceramic_atom": {"Al–Pt": {"least_angstrom": 2.38, "mean_angstrom": 2.54, "film_atoms": 9, "film_atoms_near_the_least": 9, "near_means_within_angstrom": 0.35}, "Al–Si": {"least_angstrom": 2.74, "mean_angstrom": 3.04, "film_atoms": 9, "film_atoms_near_the_least": 5, "near_means_within_angstrom": 0.35}, "Ni–Pt": {"least_angstrom": 2.46, "mean_angstrom": 2.62, "film_atoms": 9, "film_atoms_near_the_least": 9, "near_means_within_angstrom": 0.35}, "Ni–Si": {"least_angstrom": 2.41, "mean_angstrom": 3.02, "film_atoms": 9, "film_atoms_near_the_least": 2, "near_means_within_angstrom": 0.35}}, "in_the_top_angstrom_of_a_cell_of_the_bare_face": "1 Pt and 1 Si", "area_angstrom2": 112.0, "film_principal_strains": [0.0601, 0.0172], "angle_as_laid_between_film_shortest_in_plane_bond_and_face_shortest_repeat_degrees": 0.0, "k_mesh": [4, 2, 1], "crystals": ["Pt₂Si is indexed in I4/mmm, with a = 3.935 Å, c = 5.933 Å, as DFT relaxed it. It started from the Crystallography Open Database's entry 1539010, which PET-MAD relaxed first.", "NiAl is indexed in Pm-3m, with a = 2.857 Å, as DFT relaxed it. It started from the Crystallography Open Database's entry 9008802, which PET-MAD relaxed first."], "structure_relaxed_by_PET_MAD": {"cell_angstrom": [[-6.231, 3.444, 0.0], [-7.613, -13.775, 0.0], [0.0, 0.0, 26.96]], "elements": ["Pt", "Pt", "Pt", "Pt", "Pt", "Pt", "Pt", "Pt", "Si", "Si", "Si", "Si", "Si", "Si", "Si", "Si", "Pt", "Pt", "Pt", "Pt", "Pt", "Pt", "Pt", "Pt", "Pt", "Pt", "Pt", "Pt", "Pt", "Pt", "Pt", "Pt", "Si", "Si", "Si", "Si", "Si", "Si", "Si", "Si", "Pt", "Pt", "Pt", "Pt", "Pt", "Pt", "Pt", "Pt", "Pt", "Pt", "Pt", "Pt", "Pt", "Pt", "Pt", "Pt", "Si", "Si", "Si", "Si", "Si", "Si", "Si", "Si", "Pt", "Pt", "Pt", "Pt", "Pt", "Pt", "Pt", "Pt", "Al", "Al", "Al", "Al", "Al", "Al", "Al", "Al", "Al", "Ni", "Ni", "Ni", "Ni", "Ni", "Ni", "Ni", "Ni", "Ni", "Al", "Al", "Al", "Al", "Al", "Al", "Al", "Al", "Al", "Ni", "Ni", "Ni", "Ni", "Ni", "Ni", "Ni", "Ni", "Ni", "Al", "Al", "Al", "Al", "Al", "Al", "Al", "Al", "Al", "Ni", "Ni", "Ni", "Ni", "Ni", "Ni", "Ni", "Ni", "Ni", "Al", "Al", "Al", "Al", "Al", "Al", "Al", "Al", "Al", "Ni", "Ni", "Ni", "Ni", "Ni", "Ni", "Ni", "Ni", "Ni"], "positions_angstrom": [[-6.375, -7.718, 5.5], [-10.442, -7.718, 5.5], [-4.472, -4.274, 5.5], [-8.539, -4.274, 5.5], [-2.569, -0.83, 5.5], [-6.636, -0.83, 5.5], [-8.278, -11.161, 5.5], [-4.732, 2.613, 5.5], [-8.378, -8.858, 6.004], [-12.445, -8.858, 6.004], [-6.475, -5.414, 6.004], [-10.542, -5.414, 6.004], [-4.572, -1.97, 6.004], [-8.638, -1.97, 6.004], [-2.668, 1.473, 6.004], [-6.735, 1.473, 6.004], [-6.277, -10.019, 6.941], [-10.344, -10.019, 6.941], [-4.374, -6.575, 6.941], [-8.441, -6.575, 6.941], [-2.471, -3.131, 6.941], [-6.538, -3.131, 6.941], [-0.567, 0.312, 6.941], [-4.634, 0.312, 6.941], [-8.31, -8.895, 8.523], [-12.377, -8.895, 8.523], [-6.407, -5.451, 8.523], [-10.474, -5.451, 8.523], [-4.504, -2.007, 8.523], [-8.571, -2.007, 8.523], [-2.601, 1.436, 8.523], [-6.668, 1.436, 8.523], [-6.231, -10.043, 9.353], [-10.298, -10.043, 9.353], [-4.328, -6.599, 9.353], [-8.394, -6.599, 9.353], [-2.424, -3.156, 9.353], [-6.491, -3.156, 9.353], [-0.521, 0.288, 9.353], [-4.588, 0.288, 9.353], [-6.321, -7.744, 10.2], [-10.404, -7.719, 10.172], [-4.419, -4.3, 10.18], [-8.5, -4.306, 10.165], [-2.519, -0.852, 10.21], [-6.596, -0.842, 10.184], [-8.236, -11.187, 10.202], [-4.703, 2.588, 10.19], [-6.26, -10.035, 11.818], [-10.302, -10.016, 11.746], [-4.324, -6.59, 11.813], [-8.354, -6.611, 11.792], [-2.423, -3.146, 11.808], [-6.492, -3.153, 11.736], [-0.518, 0.288, 11.83], [-4.579, 0.258, 11.795], [-6.314, -7.708, 12.748], [-10.381, -7.71, 12.652], [-4.379, -4.326, 12.657], [-8.479, -4.302, 12.616], [-2.53, -0.873, 12.778], [-6.566, -0.897, 12.706], [-8.192, -11.18, 12.8], [-4.678, 2.584, 12.709], [-8.39, -8.86, 13.427], [-12.323, -8.89, 13.442], [-6.417, -5.333, 13.46], [-10.466, -5.443, 13.357], [-4.585, -2.07, 13.454], [-8.531, -2.02, 13.452], [-2.604, 1.473, 13.308], [-6.644, 1.381, 13.422], [-10.481, -8.909, 15.326], [-13.478, -9.282, 15.556], [-13.045, -13.519, 15.408], [-16.384, -9.688, 15.556], [-15.965, -13.83, 15.345], [-15.584, -17.991, 15.338], [-18.917, -14.219, 15.372], [-18.497, -18.388, 15.58], [-13.762, -5.019, 15.62], [-9.253, -6.644, 15.46], [-12.1, -6.945, 15.458], [-11.941, -11.18, 15.161], [-15.038, -7.362, 15.308], [-14.742, -11.495, 15.715], [-14.272, -15.729, 15.474], [-17.543, -11.884, 15.724], [-17.324, -16.129, 15.68], [-20.16, -16.628, 15.733], [-10.698, -6.775, 17.435], [-13.628, -7.156, 17.418], [-13.18, -11.348, 17.454], [-16.564, -7.527, 17.357], [-16.149, -11.749, 17.563], [-15.748, -15.922, 17.446], [-19.119, -12.136, 17.475], [-18.704, -16.307, 17.545], [-21.689, -16.716, 17.488], [-15.353, -5.266, 17.447], [-11.923, -9.056, 17.465], [-17.848, -9.831, 17.472], [-14.898, -9.412, 17.464], [-14.51, -13.672, 17.448], [-20.373, -14.388, 17.43], [-17.434, -14.032, 17.434], [-16.979, -18.207, 17.453], [-12.347, -4.874, 17.503], [-10.51, -8.866, 19.44], [-13.433, -9.248, 19.44], [-13.048, -13.457, 19.44], [-16.356, -9.631, 19.44], [-15.971, -13.84, 19.44], [-15.586, -18.049, 19.44], [-18.894, -14.222, 19.44], [-18.509, -18.431, 19.44], [-13.818, -5.039, 19.44], [-9.242, -6.57, 19.44], [-12.164, -6.952, 19.44], [-11.779, -11.161, 19.44], [-15.087, -7.335, 19.44], [-14.702, -11.544, 19.44], [-14.317, -15.753, 19.44], [-17.625, -11.926, 19.44], [-17.24, -16.135, 19.44], [-20.162, -16.518, 19.44], [-10.703, -6.761, 21.46], [-13.626, -7.144, 21.46], [-13.241, -11.353, 21.46], [-16.549, -7.526, 21.46], [-16.164, -11.735, 21.46], [-15.778, -15.944, 21.46], [-19.086, -12.118, 21.46], [-18.701, -16.327, 21.46], [-21.624, -16.709, 21.46], [-15.28, -5.231, 21.46], [-11.972, -9.057, 21.46], [-17.817, -9.822, 21.46], [-14.895, -9.44, 21.46], [-14.51, -13.648, 21.46], [-20.355, -14.414, 21.46], [-17.432, -14.031, 21.46], [-17.047, -18.24, 21.46], [-12.357, -4.848, 21.46]]}, "structure_relaxed_by_DFT": {"cell_angstrom": [[-6.231, 3.444, 0.0], [-7.613, -13.775, 0.0], [0.0, 0.0, 26.96]], "elements": ["Pt", "Pt", "Pt", "Pt", "Pt", "Pt", "Pt", "Pt", "Si", "Si", "Si", "Si", "Si", "Si", "Si", "Si", "Pt", "Pt", "Pt", "Pt", "Pt", "Pt", "Pt", "Pt", "Pt", "Pt", "Pt", "Pt", "Pt", "Pt", "Pt", "Pt", "Si", "Si", "Si", "Si", "Si", "Si", "Si", "Si", "Pt", "Pt", "Pt", "Pt", "Pt", "Pt", "Pt", "Pt", "Pt", "Pt", "Pt", "Pt", "Pt", "Pt", "Pt", "Pt", "Si", "Si", "Si", "Si", "Si", "Si", "Si", "Si", "Pt", "Pt", "Pt", "Pt", "Pt", "Pt", "Pt", "Pt", "Al", "Al", "Al", "Al", "Al", "Al", "Al", "Al", "Al", "Ni", "Ni", "Ni", "Ni", "Ni", "Ni", "Ni", "Ni", "Ni", "Al", "Al", "Al", "Al", "Al", "Al", "Al", "Al", "Al", "Ni", "Ni", "Ni", "Ni", "Ni", "Ni", "Ni", "Ni", "Ni", "Al", "Al", "Al", "Al", "Al", "Al", "Al", "Al", "Al", "Ni", "Ni", "Ni", "Ni", "Ni", "Ni", "Ni", "Ni", "Ni", "Al", "Al", "Al", "Al", "Al", "Al", "Al", "Al", "Al", "Ni", "Ni", "Ni", "Ni", "Ni", "Ni", "Ni", "Ni", "Ni"], "positions_angstrom": [[-6.375, -7.718, 5.5], [-10.442, -7.718, 5.5], [-4.472, -4.274, 5.5], [-8.539, -4.274, 5.5], [-2.569, -0.83, 5.5], [-6.636, -0.83, 5.5], [-8.278, -11.161, 5.5], [-4.732, 2.613, 5.5], [-8.378, -8.858, 6.004], [-12.445, -8.858, 6.004], [-6.475, -5.414, 6.004], [-10.542, -5.414, 6.004], [-4.572, -1.97, 6.004], [-8.638, -1.97, 6.004], [-2.668, 1.473, 6.004], [-6.735, 1.473, 6.004], [-6.277, -10.019, 6.941], [-10.344, -10.019, 6.941], [-4.374, -6.575, 6.941], [-8.441, -6.575, 6.941], [-2.471, -3.131, 6.941], [-6.538, -3.131, 6.941], [-0.567, 0.312, 6.941], [-4.634, 0.312, 6.941], [-8.31, -8.895, 8.523], [-12.377, -8.895, 8.523], [-6.407, -5.451, 8.523], [-10.474, -5.451, 8.523], [-4.504, -2.007, 8.523], [-8.571, -2.007, 8.523], [-2.601, 1.436, 8.523], [-6.668, 1.436, 8.523], [-6.231, -10.043, 9.353], [-10.298, -10.043, 9.353], [-4.328, -6.599, 9.353], [-8.394, -6.599, 9.353], [-2.424, -3.156, 9.353], [-6.491, -3.156, 9.353], [-0.521, 0.288, 9.353], [-4.588, 0.288, 9.353], [-6.313, -7.75, 10.19], [-10.397, -7.724, 10.166], [-4.408, -4.305, 10.169], [-8.498, -4.307, 10.147], [-2.508, -0.86, 10.197], [-6.59, -0.847, 10.181], [-8.225, -11.199, 10.196], [-4.688, 2.576, 10.178], [-6.243, -10.05, 11.788], [-10.278, -10.035, 11.726], [-4.319, -6.61, 11.785], [-8.344, -6.616, 11.763], [-2.399, -3.146, 11.792], [-6.485, -3.168, 11.718], [-0.501, 0.266, 11.797], [-4.555, 0.236, 11.771], [-6.298, -7.721, 12.779], [-10.355, -7.728, 12.656], [-4.347, -4.354, 12.645], [-8.472, -4.316, 12.596], [-2.5, -0.895, 12.844], [-6.539, -0.916, 12.73], [-8.144, -11.215, 12.808], [-4.654, 2.551, 12.671], [-8.347, -8.888, 13.349], [-12.288, -8.932, 13.373], [-6.403, -5.354, 13.392], [-10.447, -5.465, 13.325], [-4.552, -2.103, 13.376], [-8.515, -2.035, 13.395], [-2.57, 1.457, 13.278], [-6.609, 1.362, 13.384], [-10.477, -8.938, 15.252], [-13.486, -9.294, 15.468], [-13.056, -13.527, 15.362], [-16.394, -9.691, 15.515], [-15.957, -13.858, 15.289], [-15.567, -18.016, 15.288], [-18.902, -14.24, 15.311], [-18.479, -18.394, 15.53], [-13.752, -5.035, 15.546], [-9.281, -6.692, 15.386], [-12.082, -6.974, 15.353], [-11.965, -11.22, 15.066], [-15.022, -7.36, 15.223], [-14.742, -11.502, 15.636], [-14.246, -15.743, 15.38], [-17.554, -11.908, 15.634], [-17.284, -16.143, 15.61], [-20.16, -16.641, 15.655], [-10.705, -6.774, 17.344], [-13.625, -7.16, 17.318], [-13.171, -11.346, 17.359], [-16.564, -7.538, 17.262], [-16.151, -11.75, 17.468], [-15.731, -15.921, 17.362], [-19.114, -12.145, 17.387], [-18.7, -16.308, 17.45], [-21.7, -16.725, 17.389], [-15.368, -5.273, 17.334], [-11.921, -9.051, 17.358], [-17.865, -9.856, 17.386], [-14.885, -9.437, 17.384], [-14.507, -13.685, 17.364], [-20.369, -14.386, 17.34], [-17.425, -14.04, 17.345], [-16.967, -18.18, 17.374], [-12.344, -4.857, 17.42], [-10.51, -8.862, 19.337], [-13.432, -9.245, 19.337], [-13.047, -13.454, 19.337], [-16.355, -9.627, 19.337], [-15.97, -13.836, 19.337], [-15.585, -18.045, 19.337], [-18.893, -14.219, 19.337], [-18.508, -18.428, 19.337], [-13.817, -5.036, 19.337], [-9.241, -6.566, 19.337], [-12.163, -6.949, 19.337], [-11.778, -11.158, 19.337], [-15.086, -7.332, 19.337], [-14.701, -11.54, 19.337], [-14.316, -15.749, 19.337], [-17.624, -11.923, 19.337], [-17.239, -16.132, 19.337], [-20.162, -16.515, 19.337], [-10.702, -6.758, 21.358], [-13.625, -7.14, 21.358], [-13.24, -11.349, 21.358], [-16.548, -7.523, 21.358], [-16.163, -11.732, 21.358], [-15.777, -15.941, 21.358], [-19.085, -12.114, 21.358], [-18.7, -16.323, 21.358], [-21.623, -16.706, 21.358], [-15.279, -5.227, 21.358], [-11.971, -9.054, 21.358], [-17.816, -9.819, 21.358], [-14.894, -9.436, 21.358], [-14.508, -13.645, 21.358], [-20.354, -14.41, 21.358], [-17.431, -14.028, 21.358], [-17.046, -18.236, 21.358], [-12.356, -4.845, 21.358]]}, "notes_on_the_results": {"warnings": ["By PET-MAD's energies of known phases, these two would react, by 0.15 eV an atom. This is their contact before any new phase has grown."]}, "run_times": ["search of a film's placings with PET-MAD (144 atoms): 80 s on 16 vCPUs (Intel Xeon).", "r²SCAN+rVV10 relaxation of a slab, 5 runs (72 to 144 atoms): 40 to 369 s each on 16 vCPUs (AMD EPYC)."]}